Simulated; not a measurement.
{"formula": "Sr2GaNbO6", "space_group": "I4/m", "property": "point defect", "of": {"defect": "Li on Sr's site"}, "method": {"name": "DD-RSH-CAM supercell at one k-point, with the atoms held where r²SCAN left them after a search in PBEsol, and corrected for its size", "program": "VASP 6.6.1, with our DFT code for the band gap and the permittivities, and pydefect 0.10.1 for the correction", "known_error": "Four deep acceptors' levels were 0.4 to 1.2 eV deeper than measured."}, "notes": ["Charges from +3 to −1 were calculated, in a supercell of 60 atoms whose images lie 9.6 Å apart. There, at one mean-value k-point, away from Γ, VASP relaxed 16 defect structures with PBEsol, and then, with r²SCAN, the best at each charge that the defect held. A relaxation stops, often at its first step in the second functional, once it is predicted to gain under 4 meV more in the first or 8 meV in the second, and that gain is counted. One that runs out of steps may have up to 50 meV left. The size correction (after Kumagai and Oba) uses a static permittivity of 28 to 31 by axis.", "VASP then ran DD-RSH-CAM on three of the defect's structures and on the perfect cell, with the atoms held. Those are the states that were stable in r²SCAN or might become so, and the hybrid hasn't tested any other charge. The valence-band top is the perfect cell's highest level, moved by r²SCAN's step from its k-point to the true top, and the gap of 6.1 eV is DD-RSH-CAM's by our DFT code. DD-RSH-CAM's share of exact exchange falls from 100% at short range to 23% at long range, which is the inverse of the crystal's electronic permittivity, and is half way between at 0.3 Å. Where a band edge is made of d levels whose shell isn't full, DD-RSH-CAM's gap can be far too wide: by 1 to 3 eV in the monoxides from MnO to NiO (Liu et al., 2020, J. Phys.: Condens. Matter 32, 015502). In our tests it is 0.7 eV too wide in TiO₂, whose shell is empty, and in LiCoO₂, whose cobalt has no moment, it is 6.5 eV where HSE06 gives 4.2.", "This Li has no valence electron left to give once the defect's charge is −1, so at +1 the further holes are on the host's atoms. Only the nearest neighbours are listed, so longer bonds may be left out.", "The remaining notes are on the crystal's structure and ground state.", "In a wide-gap oxide of Ti, V, Nb, Ta, Mo or W, the gap in r²SCAN is typically 0 to 15% below the measured edge of absorption, by our tests."], "caution": "Some of these results are doubtful; see the notes after them.", "structure": {"cell": {"a": 5.562, "c": 7.929}, "sites": [["Sr", "4d", 0, 0.5, 0.25], ["Ga", "2a", 0, 0, 0], ["Nb", "2b", 0, 0, 0.5], ["O", "4e", 0, 0, 0.2501], ["O", "8h", 0.2218, 0.2779, 0]], "relaxed_in": "r²SCAN", "starting_structure": "a calculated one from the Materials Cloud three-dimensional crystals database, as copied in the data set Massive Atomic Diversity"}, "values": {"host_band_gap_eV": 6.12, "stable_charges": null, "transition_levels": [{"charges": "+1/0", "above_valence_band_eV": null, "below_conduction_band_eV": null}, {"charges": "0/-1", "above_valence_band_eV": 1.47, "below_conduction_band_eV": 4.65}]}, "ground_state": {"method": "r²SCAN", "program": "our DFT code", "energy_above_hull_meV_per_atom": 0, "magnetic_order": "none"}, "notes_on_the_results": {"notes": ["As the Fermi level rises through the gap, the defect's charge seems to go from +1 to 0, then −1. (+1/0) isn't settled, and came out 1.33 eV above the valence-band top and 4.79 eV below the conduction-band bottom. (0/−1) lies 1.47 eV above the valence-band top and 4.65 eV below the conduction-band bottom.", "Counting from the valence-band top, the study from r²SCAN's energies, in HSE06's gap of 5.0 eV, has (+1/0) unsettled at 0.42 eV; (0/−1) at 0.68 eV. That puts (0/−1) 4.28 eV below HSE06's conduction-band bottom. That study's energy at a charge of 0 isn't plain r²SCAN's, whose self-interaction tends to spread a carrier. The trapped hole's energy is taken from its orbital, as calculated in the same structure without that carrier.", "At a charge of −1, it has 5 O at 2.01 to 2.68 Å, where Sr had 12 O at 2.64 to 2.95 Å (of which 7 O are now 2.99 to 3.65 Å away), and lies 0.9 Å off the site. At a charge of 0, with one unpaired electron and 75% of the atoms' spin on one O, it has 6 O at 2.02 to 3.14 Å, where Sr had 12 O at 2.64 to 2.95 Å (of which 6 O are now 3.08 to 3.66 Å away), and lies 0.9 Å off the site. At a charge of +1, it has 8 O at 2.09 to 2.95 Å, where Sr had 12 O at 2.64 to 2.95 Å (of which 4 O are now 3.05 to 3.50 Å away), and lies 0.6 Å off the site, and one O atom has moved 1.3 Å off its site, and two O have formed a bond of 1.52 Å.", "At a charge of +1, DD-RSH-CAM leaves a force of 1.4 eV/Å, net of any in the perfect cell, on an atom, so that state might gain up to some tenths of an eV by relaxing. With self-interaction taken out, the study in r²SCAN traps a hole 0.68 eV from the valence-band top, at a charge of 0. Methods can differ by half an eV or more on such a carrier, even on one structure.", "These further numbers aren't settled. In r²SCAN, a state at a charge of +2 lies 0.25 eV below the two that cross at (+1/0). That study leaves it out, since it can't put a further, loosely held hole on the same footing as the trapped first one, and the hybrid hasn't tested that charge. That leaves the list of stable charges and the level (+1/0) unsettled.", "In the study in r²SCAN, the last hole at a charge of +1 is bound hardly more deeply, if at all, than one that traps itself in the perfect crystal, which gains 0.39 eV with its self-interaction avoided. So it may belong or pass to the host, and that charge may not be stable."]}, "run_times": {"this_property": ["Our DFT code, r²SCAN DFPT permittivity and Born charges with their ground state (10 atoms, 4×4×4 k-mesh, further k-points of its own for the field's response): 17 s on 4 vCPUs (AMD EPYC).", "Our DFT code, RPA@r²SCAN dielectric matrix at one q-point with its ground state (10 atoms, 4 k-points, 1,101 empty bands, 150 eV screening cutoff): 14 s on 16 vCPUs (AMD EPYC).", "Our DFT code, DD-RSH-CAM single point (10 atoms, 4×4×4 k-mesh): 18 s on 16 vCPUs (AMD EPYC).", "Our DFT code, DD-RSH-CAM's screened stand-in single point with band energies (10 atoms, 4×4×4 k-mesh, bands at 4 k-points): 45 s on 16 vCPUs (AMD EPYC).", "Our DFT code, r²SCAN single point (10 atoms, 4×4×4 k-mesh): 7 s on 4 vCPUs (AMD EPYC).", "Our DFT code, HSE06 single point with band energies (10 atoms, 4×4×4 k-mesh, bands at 4 k-points): 27 s on 16 vCPUs (AMD EPYC).", "Our DFT code, r²SCAN single point with band energies (10 atoms, 6×6×6 k-mesh, bands at 4 k-points): 10 s on 4 vCPUs (AMD EPYC).", "Our DFT code, r²SCAN DFPT Γ-point phonons, permittivity and Born charges with their ground state (10 atoms, 4×4×4 k-mesh, further k-points of its own for the field's response): 14 s on 16 vCPUs (AMD EPYC).", "pydefect, finite-size charge corrections, 32 runs: 2 to 3 s each on 4 vCPUs (AMD EPYC), summing to 68 s.", "Its runs, timed or not, include those on the perfect crystal, and the semilocal search for the defect's structures."]}}